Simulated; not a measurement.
{"formula": "BaSrMgSbAs", "space_group": "Cmc2_1", "property": "phonon spectrum", "method": {"name": "harmonic phonons by finite displacements in r²SCAN+rVV10", "program": "The DFT code for the forces and phonopy 4.13 for the interpolation, with our own scripts for the force constants and sums", "known_error": "In our tests of r²SCAN on insulators without moments, the highest optical frequency at Γ, without any longitudinal shift, was typically 1.3% from the measured one (91 crystals) and the entropy at 298 K 1.2% (62), with nine in ten within about 6 and 4%, but one soft polar mode was 30% too low."}, "notes": ["The force constants are from frozen waves at 6 distinct wavevectors, on a superlattice that is at least 9 Å across.", "The LO–TO splitting is from Born charges and ε∞ found by perturbation theory with r²SCAN.", "The optical frequencies at Γ are without the shift of the longitudinal modes.", "On a superlattice under 10 Å across the displacements may be off by 5% or more, since it has few of the long waves on which they rest.", "The sums over the modes are given whether or not the crystal survives to each temperature, and leave out anharmonicity and thermal expansion.", "An instability between the calculated wavevectors could be missed, as could a weak one to a uniform strain.", "The Debye temperature is that of a Debye spectrum with the same mean frequency, and can lie far from the usual one, which rests on the sound waves.", "The dispersion's lines are in the reciprocal axes of the conventional cell, and run from Γ up to the wave that doubles the primitive cell. A point with * is interpolated, which is least sure for the lowest branches, and can make a real mode imaginary. At ζ = 0 the longitudinal modes have their shift for that direction. On a superlattice under 10 Å across, a low mode with * can be off by half or more, as one was in our test of HfVGe.", "Wavevectors q are in the reciprocal axes of the conventional cell. After ≡ comes the shortest equivalent one.", "The values leave out spin–orbit coupling.", "The remaining notes are on the crystal's structure and ground state.", "Without spin–orbit coupling, a narrow gap in r²SCAN+rVV10 of a compound of Sb, Te, Hg or Tl can be too wide as well as too narrow."], "structure": {"cell": {"a": 4.587, "b": 16.967, "c": 8.522}, "sites": [["Ba", "4a", 0, 0.0499, 0], ["Sr", "4a", 0, 0.2108, 0.3582], ["Mg", "4a", 0, 0.4008, 0.1473], ["Sb", "4a", 0, 0.4358, 0.8065], ["As", "4a", 0, 0.1755, 0.7173]], "relaxed_in": "r²SCAN+rVV10", "starting_structure": "a calculated one from the Open Quantum Materials Database"}, "values": {"has_imaginary_modes": false, "highest_frequency_cm-1": 261, "optical_frequencies_at_gamma_cm-1": [45, 70, 72, 77, 86, 87, 88, 93, 100, 109, 109, 114, 114, 117, 121, 123, 124, 126, 135, 148, 150, 172, 200, 238, 239, 245, 250], "highest_longitudinal_frequency_at_gamma_cm-1": 261, "frequencies_at_zone_boundary_cm-1": {"q = (1, 0, 0) ≡ (0, 1, 0)": [29, 37, 48, 56, 59, 68, 76, 77, 85, 86, 97, 99, 106, 107, 115, 117, 118, 121, 121, 126, 129, 140, 152, 164, 174, 202, 238, 238, 249, 251], "q = (0, 0, 1/2)": [29, 29, 48, 48, 64, 64, 78, 78, 82, 82, 103, 103, 105, 105, 112, 112, 117, 117, 121, 121, 133, 133, 158, 158, 197, 197, 238, 238, 252, 252], "q = (1, 0, 1/2) ≡ (0, 1, 1/2)": [42, 42, 57, 57, 66, 66, 72, 72, 82, 82, 98, 98, 108, 108, 114, 114, 118, 118, 118, 118, 137, 137, 152, 152, 197, 197, 238, 238, 250, 250], "q = (1/2, 1/2, 1/2)": [48, 48, 69, 69, 80, 80, 85, 85, 93, 93, 99, 99, 105, 105, 120, 120, 126, 126, 130, 130, 147, 147, 152, 152, 190, 190, 230, 230, 251, 251], "q = (1/2, 1/2, 0)": [54, 62, 65, 73, 75, 78, 87, 88, 96, 96, 97, 102, 104, 107, 114, 119, 123, 124, 130, 133, 146, 148, 150, 152, 182, 198, 223, 234, 247, 253]}, "dispersion_cm-1": {"(ζ, 0, 0)": {"ζ = 0": [0, 0, 0, 45, 70, 72, 77, 86, 87, 88, 93, 100, 109, 109, 114, 114, 117, 121, 124, 126, 135, 146, 148, 150, 172, 200, 239, 245, 250, 261], "ζ = 1/2*": [54, 62, 65, 73, 75, 78, 86, 89, 93, 97, 99, 102, 104, 106, 113, 119, 121, 126, 129, 134, 147, 148, 149, 152, 182, 199, 223, 234, 247, 253], "ζ = 1": [29, 37, 48, 56, 59, 68, 76, 77, 85, 86, 97, 99, 106, 107, 115, 117, 118, 121, 121, 126, 129, 140, 152, 164, 174, 202, 238, 238, 249, 251]}, "(0, ζ, 0)": {"ζ = 0": [0, 0, 0, 45, 70, 72, 77, 86, 87, 88, 97, 100, 109, 109, 114, 117, 120, 121, 123, 124, 129, 142, 150, 164, 172, 203, 238, 239, 250, 251], "ζ = 1/2*": [18, 23, 34, 50, 66, 68, 75, 85, 87, 90, 93, 101, 105, 112, 114, 115, 118, 121, 123, 124, 130, 141, 151, 164, 173, 203, 238, 238, 250, 251], "ζ = 1": [29, 37, 48, 56, 59, 68, 76, 77, 85, 86, 97, 99, 106, 107, 115, 117, 118, 121, 121, 126, 129, 140, 152, 164, 174, 202, 238, 238, 249, 251]}, "(0, 0, ζ)": {"ζ = 0": [0, 0, 0, 46, 70, 72, 77, 86, 87, 88, 93, 100, 109, 109, 114, 117, 117, 123, 124, 126, 127, 135, 148, 157, 196, 200, 238, 239, 245, 254], "ζ = 1/4*": [17, 26, 34, 46, 65, 65, 75, 78, 85, 96, 98, 102, 107, 108, 112, 116, 116, 118, 122, 123, 128, 136, 153, 158, 196, 199, 238, 238, 248, 254], "ζ = 1/2": [29, 29, 48, 48, 64, 64, 78, 78, 82, 82, 103, 103, 105, 105, 112, 112, 117, 117, 121, 121, 133, 133, 158, 158, 197, 197, 238, 238, 252, 252]}}, "density_of_states": {"bin_width_cm-1": 20, "percent_of_modes": [0, 2, 7, 12, 15, 19, 15, 9, 1, 5, 1, 5, 8]}, "mean_frequency_cm-1": 126, "mean_frequency_by_element_cm-1": {"Ba": 90, "Sr": 101, "Mg": 209, "Sb": 102, "As": 127}, "debye_temperature_of_the_mean_frequency_K": 241, "widest_gap_cm-1": 20, "branch_groups": [{"branches": 24, "range_cm-1": [0, 164], "kinetic_energy_percent": {"Ba": 24, "Sb": 24, "Sr": 25, "As": 23}}, {"branches": 2, "range_cm-1": [172, 203], "kinetic_energy_percent": {"Mg": 83}}, {"branches": 4, "range_cm-1": [223, 261], "kinetic_energy_percent": {"Mg": 88}}], "zero_point_energy_meV_per_atom": 23.4, "vibrational_free_energy_meV_per_atom": {"50 K": 22, "100 K": 17, "200 K": -9, "298 K": -46, "600 K": -202, "1000 K": -470}, "vibrational_entropy_J_per_K_mol_atoms": {"50 K": 6.0, "100 K": 16.5, "200 K": 31.2, "298 K": 40.6, "600 K": 57.7, "1000 K": 70.4}, "isochoric_heat_capacity_J_per_K_mol_atoms": {"50 K": 10.9, "100 K": 18.8, "200 K": 23.0, "298 K": 24.0, "600 K": 24.7, "1000 K": 24.9}, "isochoric_specific_heat_at_298_K_J_per_g_K": 0.27, "mean_on_site_force_constant_N_per_m": {"Ba": 76, "Sr": 58, "Mg": 66, "Sb": 82, "As": 80}, "rms_displacement_along_one_axis_at_298_K_Å": {"Ba": 0.107, "Sr": 0.113, "Mg": 0.112, "Sb": 0.099, "As": 0.105}, "rms_displacement_along_one_axis_at_0_K_Å": {"Ba": 0.04, "Sr": 0.047, "Mg": 0.061, "Sb": 0.04, "As": 0.046}, "rms_displacement_by_axis_at_298_K_Å": {"Ba": {"a": 0.098, "b": 0.126, "c": 0.096}, "Sr": {"a": 0.111, "b": 0.108, "c": 0.119}, "Mg": {"a": 0.105, "b": 0.116, "c": 0.113}, "Sb": {"a": 0.095, "b": 0.107, "c": 0.096}, "As": {"a": 0.093, "b": 0.112, "c": 0.11}}}, "ground_state": {"method": "r²SCAN+rVV10", "program": "dft", "energy_above_hull_meV_per_atom": 50, "magnetic_order": "none"}, "notes_on_the_results": {"notes": ["The zone's boundary is listed only where a wave doubles the cell. The softest mode there has 41% of its kinetic energy on Ba and 39% on Sb, and moves the atoms mostly along c."]}, "run_times": {"this_property": ["r²SCAN+rVV10 single point (10 atoms, 80 k-points): 26 s on 4 vCPUs (AMD EPYC).", "r²SCAN+rVV10 single point, 80 runs: from 10 s (10 atoms, 80 k-points) to 31 s (20 atoms, 40 k-points) on 16 vCPUs, summing to 28 min.", "r²SCAN DFPT permittivity and Born charges with their ground state (10 atoms, 80 k-points, further k-points of its own for the field's response): 59 s on 16 vCPUs (AMD EPYC).", "phonopy, phonon spectrum and thermal properties from given force constants (10 atoms): 3 s on 4 vCPUs (AMD EPYC).", "phonopy, phonon density of states from given force constants (10 atoms): 2 s on 4 vCPUs (AMD EPYC).", "phonopy, phonon dispersion from given force constants (10 atoms): 1 s on 4 vCPUs (AMD EPYC).", "Together these used 7.8 vCPU-hours."]}}